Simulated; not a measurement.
{"formula": "C8H8N8O7", "space_group": "P-1", "property": "relaxed structure and formation energy", "method": {"name": "r²SCAN+rVV10", "program": "dft", "known_error": "On molecular and organic crystals with hydrogen in our tests, none with a Hubbard U, it put 14 formation energies 0.1 eV per atom below their measured enthalpies, and made volumes 5% too small, on average. Its competing phases and elements may have used any of our builds. Put on one zero, their energies agreed within 0.13 meV per atom in nine of ten, but about one magnetic run in fifty ended in another state."}, "notes": ["The hull is built from a list of measured and predicted phases of these elements, in the same method. Most of those were relaxed by a learned potential and then loosely by DFT, which in a few left the potential's cell as it was.", "The formation energy leaves out zero-point energy, which matters with so much hydrogen, and in our tests those of compounds rich in N–H bonds lay 0.06 to 0.19 eV per atom below their measured enthalpies.", "The cohesive energy is relative to free atoms, and not to free molecules.", "An organic compound can lie far above the hull and still keep, since its bonds change only over high barriers.", "The groups are judged by their atoms' distances, and leave out bonds to metals.", "A label such as C1 counts that element's sites, in the structure's order.", "The formation energy is relative to graphite, H₂ molecules, O₂ molecules and N₂ molecules.", "Our list of phases has no other structure of this formula, so none was compared.", "In a crystal of molecules, the gap in r²SCAN+rVV10 was typically 35 to 45% narrower than by G₀W₀ in our tests."], "structure": {"cell": {"a": 5.723, "b": 9.813, "c": 11.467, "alpha": 105.31, "beta": 101.77, "gamma": 96.02}, "sites": [["C", "2i", 0.0487, 0.3629, 0.3597], ["C", "2i", 0.0721, 0.383, 0.2476], ["C", "2i", 0.1005, 0.2245, 0.8059], ["C", "2i", 0.1159, 0.6759, 0.8676], ["C", "2i", 0.1607, 0.7166, 0.6345], ["C", "2i", 0.3236, 0.7625, 0.8514], ["C", "2i", 0.3339, 0.1539, 0.6413], ["C", "2i", 0.3487, 0.7802, 0.7398], ["H", "2i", 0.1762, 0.815, 0.103], ["H", "2i", 0.1944, 0.4084, 0.4424], ["H", "2i", 0.1567, 0.4073, 0.9453], ["H", "2i", 0.2539, 0.1126, 0.5418], ["H", "2i", 0.3625, 0.3994, 0.8489], ["H", "2i", 0.4025, 0.2678, 0.6645], ["H", "2i", 0.4774, 0.0952, 0.6666], ["H", "2i", 0.5102, 0.8443, 0.7343], ["O", "2i", 0.0299, 0.6666, 0.4226], ["O", "2i", 0.1097, 0.6534, 0.9687], ["O", "2i", 0.2728, 0.1509, 0.0593], ["O", "2i", 0.3237, 0.4974, 0.1555], ["O", "2i", 0.3533, 0.8248, 0.5176], ["O", "2i", 0.4552, 0.5069, 0.3484], ["O", "2i", 0.4796, 0.877, 0.0612], ["N", "2i", 0.0128, 0.9901, 0.3303], ["N", "2i", 0.091, 0.8488, 0.1739], ["N", "2i", 0.1547, 0.9797, 0.2577], ["N", "2i", 0.147, 0.1341, 0.7061], ["N", "2i", 0.1829, 0.7373, 0.5177], ["N", "2i", 0.2137, 0.3549, 0.8698], ["N", "2i", 0.2957, 0.4671, 0.2506], ["N", "2i", 0.4771, 0.167, 0.0423]], "relaxed_in": "r²SCAN+rVV10", "before_relaxation": {"source": "a measured one from the Crystallography Open Database", "space_group": "P-1", "cell": {"a": 5.928, "b": 10.234, "c": 11.601, "alpha": 107.31, "beta": 100.66, "gamma": 98.55}, "sites": [["C", "2i", 0.0415, 0.3602, 0.3583], ["C", "2i", 0.0613, 0.3822, 0.2486], ["C", "2i", 0.1086, 0.2338, 0.8072], ["C", "2i", 0.1217, 0.6751, 0.8654], ["C", "2i", 0.164, 0.7203, 0.6382], ["C", "2i", 0.324, 0.7624, 0.8517], ["C", "2i", 0.3383, 0.1554, 0.6469], ["C", "2i", 0.3492, 0.7827, 0.7429], ["H", "2i", 0.155, 0.795, 0.1101], ["H", "2i", 0.168, 0.3957, 0.4299], ["H", "2i", 0.171, 0.4133, 0.9241], ["H", "2i", 0.2831, 0.0972, 0.5611], ["H", "2i", 0.346, 0.3963, 0.8458], ["H", "2i", 0.3818, 0.2516, 0.6522], ["H", "2i", 0.4725, 0.1277, 0.6851], ["H", "2i", 0.493, 0.8341, 0.7394], ["O", "2i", 0.0302, 0.6774, 0.4284], ["O", "2i", 0.114, 0.6509, 0.9644], ["O", "2i", 0.2803, 0.1571, 0.0575], ["O", "2i", 0.3017, 0.5096, 0.1656], ["O", "2i", 0.3617, 0.821, 0.5231], ["O", "2i", 0.4449, 0.4983, 0.3437], ["O", "2i", 0.4818, 0.8768, 0.0628], ["N", "2i", 0.0109, 0.9821, 0.3242], ["N", "2i", 0.0821, 0.8324, 0.1718], ["N", "2i", 0.1512, 0.9652, 0.2534], ["N", "2i", 0.1528, 0.14, 0.711], ["N", "2i", 0.1866, 0.7407, 0.5225], ["N", "2i", 0.2282, 0.3628, 0.8694], ["N", "2i", 0.283, 0.4684, 0.2527], ["N", "2i", 0.4784, 0.1689, 0.0404]]}}, "values": {"formation_energy_eV_per_atom": -0.139, "energy_above_hull_meV_per_atom": 524, "cohesive_energy_eV_per_atom": 4.61, "band_gap_eV": 2.27, "gap_is_direct": true, "least_direct_gap_eV": 2.27, "density_g_per_cm3": 1.82, "volume_Å3_per_atom": 9.67, "magnetic_order": "none", "covalent_groups_of_non_metals_per_formula_unit": {"C6H2N3O7": 1, "C2H6N5": 1}, "dimensions_of_bonding": 0, "is_polar": false, "nearest_neighbours_Å": {"H–N": 1.02, "C–H": 1.08, "O–N": 1.23, "C–O": 1.24, "N–N": 1.27, "C–N": 1.32, "C–C": 1.37}, "neighbours": {"C1 and C8": "1 H at 1.08 Å and 2 C at 1.37 to 1.39 Å (C–C–C 119 to 120°)", "C2, C5 and C6": "2 C at 1.37 to 1.46 Å and 1 N at 1.44 Å", "C3": "3 N (1 at 1.32 and 2 at 1.34 Å)", "C4": "1 O at 1.24 Å and 2 C at 1.46 Å", "C7": "3 H at 1.09 Å and 1 N at 1.45 Å", "H1 and H5": "1 N at 1.02 to 1.03 Å, facing 1 O at 1.84 to 1.98 Å (N–H···O 132 to 169°)", "H2, H4, H6, H7 and H8": "1 C at 1.08 to 1.09 Å", "H3": "1 N at 1.02 Å, facing 1 O at 2.09 Å (N–H···O 133°)", "O1, O3, O4, O5, O6 and O7": "1 N at 1.23 to 1.24 Å", "O2": "1 C at 1.24 Å", "N1 and N3": "2 N at 1.27 to 1.36 Å (108° apart)", "N2": "1 H at 1.03 Å, 1 C at 1.34 Å and 1 N at 1.35 Å (C–N–N 110°)", "N4": "2 C at 1.34 and 1.45 Å and 1 N at 1.36 Å", "N5, N7 and N8": "2 O at 1.23 to 1.24 Å (122 to 123° apart) and 1 C at 1.44 Å", "N6": "2 H at 1.02 Å (120° apart) and 1 C at 1.32 Å"}, "lowest_mixture_of_other_formulas": [{"formula": "C3H3O3N3", "space_group": "C2/c", "share_of_atoms": 0.71, "formation_energy_eV_per_atom": -0.711, "structure_is_from": "the Materials Project"}, {"formula": "NH4HCO3", "space_group": "Pccn", "share_of_atoms": 0.161, "formation_energy_eV_per_atom": -0.965, "structure_is_from": "the Materials Project"}, {"formula": "N2", "space_group": "P4_2/mnm", "share_of_atoms": 0.065, "formation_energy_eV_per_atom": -0.047, "structure_is_from": "the Materials Project"}, {"formula": "C", "share_of_atoms": 0.065}], "energy_above_that_mixture_meV_per_atom": 524}, "measured": ["Measured at 292 K: a = 5.928 Å, b = 10.234 Å, c = 11.601 Å, α = 107.31°, β = 100.66° and γ = 98.55° (Acta Crystallographica E, 2005; COD 2207220). The relaxed volume is 7.0% smaller. In the measured cell, the relaxed fractional coordinates put every atom but H within 0.22 Å of its measured place, and every H within 0.35 Å. A measured place of H is often rough, above all where it was found with X-rays, which hardly see H and put it too near the atom that it is bonded to."], "notes_on_the_results": {"notes": ["DFT reaches this structure both by itself and after a learned potential has taken the relaxation's first steps. No distortion of lower symmetry was looked for, except any that an order of spins or orbitals brings, so the crystal may be unstable against one.", "Its volume ends 7% smaller than in the measured structure from which it began. The calculation leaves out thermal and zero-point expansion.", "The strongest bonds, judged by their lengths, form separate C₆H₂O₇N₃ and C₂H₆N₅ groups, and the shortest contact between those is H–O at 1.84 Å. Between atoms other than H it is O–N at 2.64 Å.", "No moments survive from a start with parallel spins.", "The band gap is direct, at the zone-boundary point k = (0.5, 0, 0). The conduction bands are as low at the zone-boundary point k = (−0.5, 0.5, 0.5), to within 0.01 eV. Here k is in the reciprocal axes of the conventional cell."]}, "run_times": {"relaxation_and_ground_state": ["The learned potential PET-MAD, first guess at the structure, which DFT may not use (62 atoms): 63 s on 4 vCPUs (AMD EPYC).", "r²SCAN+rVV10 single point, 2 runs (62 atoms, 16 k-points, spin-polarised): 10 to 15 s each on 16 vCPUs.", "r²SCAN+rVV10 relaxation, 5 runs (62 atoms): from 11 s (16 k-points, 2 steps) to 62 s (16 k-points, 15 steps) on 16 vCPUs, summing to 2.2 min.", "r²SCAN+rVV10 single point with band energies, 2 runs (62 atoms, 16 k-points): 10 s (bands at 44 k-points) and 51 s (bands at 82 k-points) on 16 vCPUs.", "Together these used 63 vCPU-minutes."]}}